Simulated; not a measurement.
{"formula": "Pt4Cu7", "space_group": "P-1", "property": "electric field gradients and quadrupole couplings", "method": {"name": "r²SCAN", "program": "dft", "known_error": "These runs use's own PAW data, which differ from the ground state's."}, "notes": ["The gradients are for atoms at rest. Vzz is the tensor's principal value of largest size. A coupling is the size of eQVzz/h, for the isotope's tabulated quadrupole moment Q (Stone, IAEA, INDC(NDS)-0833, 2021). A site's number counts its element's sites in the structure's order.", "Spin–orbit coupling is left out, which can move the gradients at and beside Pt. In our tests it moved some heavy elements' by next to nothing, and Bi's in Bi₂Se₃ by over half."], "caution": "Some of these results are doubtful; see the notes after them.", "structure": {"cell": {"a": 4.52, "b": 4.612, "c": 7.033, "alpha": 83.96, "beta": 90.13, "gamma": 80.52}, "sites": [["Pt", "2i", 0.0961, 0.4547, 0.1808], ["Pt", "2i", 0.1972, 0.9056, 0.3638], ["Cu", "1a", 0, 0, 0], ["Cu", "2i", 0.271, 0.3664, 0.5458], ["Cu", "2i", 0.3574, 0.8186, 0.7303], ["Cu", "2i", 0.4519, 0.2672, 0.9114]], "relaxed_in": "r²SCAN", "starting_structure": "a calculated one from the Alexandria database"}, "values": {"sites": {"Pt1": {"Vzz_1e21_V_per_m2": 3.37, "asymmetry": 0.49, "Vzz_axis": "at 28° to its shortest bond (to Cu)"}, "Pt2": {"Vzz_1e21_V_per_m2": -4.07, "asymmetry": 0.72, "Vzz_axis": "at 50° to its shortest bond (to Cu)"}, "Cu1": {"Vzz_1e21_V_per_m2": 1.9, "asymmetry": 0.23, "isotope": "63Cu", "quadrupole_coupling_size_MHz": 10.1, "highest_NQR_line_MHz": 5.1}, "Cu2": {"Vzz_1e21_V_per_m2": 1.28, "asymmetry": 0.62, "isotope": "63Cu", "quadrupole_coupling_size_MHz": 6.82, "highest_NQR_line_MHz": 3.62}, "Cu3": {"Vzz_1e21_V_per_m2": -2.2, "asymmetry": 0.91, "isotope": "63Cu", "quadrupole_coupling_size_MHz": 11.7, "highest_NQR_line_MHz": 6.59}, "Cu4": {"Vzz_1e21_V_per_m2": -2.62, "asymmetry": 0.09, "isotope": "63Cu", "quadrupole_coupling_size_MHz": 13.9, "highest_NQR_line_MHz": 6.97}}}, "ground_state": {"method": "r²SCAN", "program": "dft", "energy_above_hull_meV_per_atom": 40, "magnetic_order": "none"}, "notes_on_the_results": {"notes": ["By Löwdin's projections in the DFT code, Pt1's d orbitals hold 9.18 electrons, and dxy + dx²−y² − (dxz + dyz)/2 − dz² is −0.11, with z along the axis of Vzz; Pt2's d orbitals hold 9.19 electrons, and dxy + dx²−y² − (dxz + dyz)/2 − dz² is +0.02, with z along the axis of Vzz. These counts move charge from anions to cations, so they compare only between sites with like neighbours, and to about 0.03 electron. A positive imbalance makes Vzz more positive, but uneven p orbitals, which aren't counted, often outweigh it.", "The gradient at Pt1 and Pt2 is what is left of large parts that cancel.", "At Cu1, Cu2, Cu3 and Cu4, a coarser mesh of k-points may change the gradient by up to a quarter, or by 0.04 × 10²¹ V/m² where it is small.", "We haven't compared a gradient at Pt1 and Pt2 with measurement, so the known error doesn't cover it.", "Where the asymmetry is near 1, Vzz's sign and axis say little."]}, "run_times": {"this_property": ["r²SCAN single point with electric field gradients (11 atoms, 1,344 k-points): 42 s on 16 vCPUs (Intel Xeon).", "r²SCAN single point with electric field gradients on a coarser k-mesh as a check (11 atoms, 648 k-points): 28 s on 16 vCPUs (Intel Xeon).", "r²SCAN single point (11 atoms, 648 k-points): 57 s on 16 vCPUs (Intel Xeon).", "Together these used 34 vCPU-minutes."]}}